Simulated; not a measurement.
{"formula": "Y3NbO7", "space_group": "P-1", "property": "dielectric response", "method": {"name": "r²SCAN perturbation theory, at 0 K", "program": "dft", "known_error": "In our tests against measurements, in r²SCAN, electronic permittivities under 5, in transition metals' compounds, were typically 10% off (4 crystals), and static ones from 20 to 40 were 16% off (20, mostly measured at room temperature)."}, "notes": ["The indices and the reflectance, at normal incidence, hold well below the gap and above the vibrations, and the polarisability is by Clausius and Mossotti's relation. A single permittivity is a mean over directions, and the single index and the reflectance follow from the mean electronic permittivity. The principal indices are listed lowest first, and the birefringence is their spread.", "Tensors have x along a and y in the plane of a and b, and a Born tensor is that of the atom at its site's listed position, with a row for each direction of the field. An element's sites are numbered in the structure's order.", "The listed frequencies are harmonic, at Γ and transverse, with each degenerate set given once. Stability away from Γ wasn't calculated.", "The remaining notes are on the crystal's structure and ground state.", "In a wide-gap oxide of Ti, V, Nb, Ta, Mo or W, the gap in r²SCAN is typically 0 to 15% below the measured edge of absorption, by our tests."], "caution": "Some of these results are doubtful; see the notes after them.", "values": {"static_permittivity": 37.6, "electronic_permittivity": 4.43, "ionic_permittivity": 33.2, "refractive_index": 2.1, "principal_refractive_indices": [2.066, 2.107, 2.14], "birefringence": 0.074, "reflectance_below_the_gap": 0.127, "electronic_polarisability_Å3_per_formula_unit": 18.6, "static_permittivity_tensor": [[21.0, 2.5, -0.5], [2.5, 46.6, 0.8], [-0.5, 0.8, 45.3]], "electronic_permittivity_tensor": [[4.38, 0.14, -0.05], [0.14, 4.48, 0.01], [-0.05, 0.01, 4.42]], "born_charges_e": [{"site": "Y1", "mean": 3.82, "tensor": [[3.88, 0.55, -0.13], [0.41, 3.86, 0.06], [-0.06, 0.11, 3.73]]}, {"site": "Y2", "mean": 3.91, "tensor": [[3.81, 0.19, -0.11], [-0.03, 3.89, 0.05], [-0.06, 0.01, 4.04]]}, {"site": "Y3", "mean": 3.96, "tensor": [[4.15, -0.53, 0.14], [-0.28, 4.05, -0.14], [0.02, -0.15, 3.67]]}, {"site": "Nb1", "mean": 7.17, "tensor": [[6.75, 0.6, 0.17], [0.96, 7.07, 0.26], [0.97, -0.19, 7.69]]}, {"site": "Nb2", "mean": 7.11, "tensor": [[6.85, 0.5, -0.57], [0.4, 7.02, 0.27], [-1.4, 0.76, 7.47]]}, {"site": "O1", "mean": -2.65, "tensor": [[-2.06, 0.19, -0.18], [0.06, -3.56, 0.63], [-0.08, 0.75, -2.34]]}, {"site": "O2", "mean": -2.69, "tensor": [[-1.93, 0.35, 0.05], [0.14, -4.1, 0.3], [0.03, 0.2, -2.04]]}, {"site": "O3", "mean": -2.98, "tensor": [[-1.95, 0.09, 0.02], [0.08, -1.71, -1.21], [0.03, -1.24, -5.28]]}, {"site": "O4", "mean": -2.66, "tensor": [[-3.92, -0.57, -0.12], [-0.59, -1.98, -0.01], [-0.29, -0.1, -2.09]]}, {"site": "O5", "mean": -2.67, "tensor": [[-3.89, -0.31, 0.39], [-0.29, -1.95, -0.1], [0.57, -0.04, -2.18]]}, {"site": "O6", "mean": -2.56, "tensor": [[-2.32, -0.24, 0.05], [-0.13, -2.78, 0.1], [0.09, 0.05, -2.59]]}, {"site": "O7", "mean": -2.61, "tensor": [[-2.58, -0.27, 0.08], [-0.06, -2.77, 0.07], [-0.04, 0.12, -2.48]]}], "infrared_active_frequencies_cm-1": [70, 78, 103, 127, 135, 144, 161, 173, 192, 208, 223, 235, 243, 255, 278, 283, 301, 316, 328, 345, 347, 363, 364, 388, 422, 462, 471, 508, 521, 558, 562, 619, 630], "permittivity_that_each_adds": [2.17, 5.1, 3.68, 1.7, 0.11, 2.9, 2.18, 1.0, 1.49, 1.28, 0.51, 0.89, 1.72, 1.11, 0.44, 1.59, 0.68, 0.49, 0.6, 0.48, 0.41, 0.18, 0.37, 0.86, 0.1, 0.32, 0.18, 0.03, 0.15, 0.07, 0.13, 0.17, 0.08], "other_optical_frequencies_cm-1": [113, 124, 129, 157, 166, 170, 188, 221, 232, 249, 265, 278, 294, 301, 342, 362, 378, 383, 389, 423, 443, 453, 478, 508, 538, 580, 644, 649, 750, 867], "highest_polar_longitudinal_frequency_cm-1": 752}, "structure": {"cell": {"a": 6.328, "b": 6.446, "c": 7.542, "alpha": 73.21, "beta": 89.73, "gamma": 82.41}, "sites": [["Y", "2i", 0.2639, 0.4577, 0.3912], ["Y", "2i", 0.2634, 0.4631, 0.8838], ["Y", "2i", 0.4546, 0.993, 0.2499], ["Nb", "1a", 0, 0, 0], ["Nb", "1b", 0, 0, 0.5], ["O", "2i", 0.0745, 0.6672, 0.6053], ["O", "2i", 0.0785, 0.6774, 0.0528], ["O", "2i", 0.0877, 0.9574, 0.2617], ["O", "2i", 0.2904, 0.0683, 0.5174], ["O", "2i", 0.2914, 0.0711, 0.9494], ["O", "2i", 0.4427, 0.3476, 0.1649], ["O", "2i", 0.4602, 0.3608, 0.6594]], "relaxed_in": "r²SCAN", "starting_structure": "a guess, made by putting other elements into another crystal's structure, and relaxing or resizing it with learned potentials"}, "ground_state": {"method": "r²SCAN", "program": "dft", "energy_above_hull_meV_per_atom": 7, "magnetic_order": "none"}, "notes_on_the_results": {"notes": ["The k-mesh may be coarse for the vibrations. It wasn't refined further, since a small error in their forces would change the static permittivity by under 4%.", "Of the 33.2 that the ions add to the mean permittivity, 5.10 comes from the vibration at 78 cm⁻¹ (kinetic energy 49% Y, 31% O and 20% Nb), 3.68 from that at 103 cm⁻¹ (52% Y, 30% Nb and 19% O) and 2.90 from that at 144 cm⁻¹ (50% O, 28% Y and 22% Nb). The lowest vibration that adds 0.1 or more is at 70 cm⁻¹ (56% Nb, 32% Y and 12% O), and adds 2.17. The polar vibrations' mean frequency, weighted by what each adds and taken over inverse squares, is 123 cm⁻¹.", "The lowest optical vibration's kinetic energy is 56% Nb, 32% Y and 12% O, and the highest one's 100% O.", "The structure's symmetry forbids piezoelectricity."]}, "run_times": {"this_property": ["r²SCAN DFPT Γ-point phonons, permittivity and Born charges with their ground state (22 atoms, 36 k-points, further k-points of its own for the field's response): 71 s on 16 vCPUs (AMD EPYC)."]}}